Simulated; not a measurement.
{"formula": "ZnInCrS4", "space_group": "Imma", "property": "band gap", "method": {"name": "HSE06, without phonons or spin–orbit coupling", "program": "dft", "known_error": "In our tests on 44 magnetic insulators of 3d metals, HSE06 missed the measured gap, mostly an edge of absorption, by 0.7 eV on average, and was usually too wide."}, "notes": ["Whether the gap is direct is judged in the zone of the magnetic cell, which is twice as large as the crystal's primitive cell and folds its bands.", "HSE06 can open a false gap in a magnetic chalcogenide, pnictide or intermetallic compound of V, Cr, Fe, Co or Ni that is really a metal, or make a real gap far too wide: in one of our tests three times the measured one.", "HSE06 with spin–orbit coupling isn't set up here for magnets.", "Spin–orbit coupling, which is left out, may change this gap.", "The remaining notes are on the crystal's structure and ground state.", "r²SCAN can choose the wrong magnetic order, or give one to a crystal that really has none."], "values": {"band_gap_eV": 2.36, "gap_type": "indirect", "least_direct_gap_eV": 2.59, "band_gap_with_spin_orbit_eV": null}, "structure": {"cell": {"a": 7.253, "b": 7.317, "c": 10.391}, "sites": [["Zn", "4e", 0, 0.25, 0.6232], ["In", "4a", 0, 0, 0], ["Cr", "4c", 0.25, 0.25, 0.25], ["S", "8h", 0, 0.0231, 0.2511], ["S", "8i", 0.2478, 0.25, 0.0164]], "relaxed_in": "r²SCAN", "starting_structure": "a calculated one from the Alexandria database"}, "ground_state": {"method": "r²SCAN", "program": "dft", "energy_above_hull_meV_per_atom": 28, "band_gap_eV": 1.55, "magnetic_order": "antiferromagnetic"}, "run_times": {"this_property": ["HSE06 single point with band energies, 2 runs (28 atoms, 18 k-points, spin-polarised): 66 s (bands at 1 k-point) and 92 s (bands at 8 k-points) on 16 vCPUs (AMD EPYC)."]}}